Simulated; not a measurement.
{"formula": "LaCr4Am3O12", "space_group": "Pm", "property": "magnetic ground state among collinear orders", "method": {"name": "r²SCAN+U (U = 1 eV on Cr)", "program": "dft", "known_error": "On oxides and halides with a U in our tests, it told rightly whether a magnet has a net moment or is an antiferromagnet in 158 of 184, missed measured ordered moments by 0.3 μB on average, and gave an order to 10 of 11 that really have none."}, "notes": ["The moments are spins alone, and a site's is that within a sphere whose radius is about 0.4 of its atom's shortest bond.", "A label such as Cr1 counts that element's sites, in the structure's order.", "The values with spin–orbit coupling rest on a further run, with no atom moved and the spins started along c. All the others leave it out.", "Nearly all the compounds of Am from which the hull is built are copies of like elements' compounds, so a missing competing phase is likelier than usual.", "A partly filled 5f shell has several states in r²SCAN, and a calculation can end in one that is up to 0.1 eV per atom above the lowest, with another gap and another ranking of the magnetic orders. In our tests against measurement, r²SCAN bound trivalent americium too weakly, by about 0.8 eV for each Am atom, and tetravalent by 0.4. So it can make americium divalent where it really isn't.", "The moments on americium are the spins alone, without the orbital moment. In trivalent americium, the usual kind, the orbital moment cancels the spin, so americium may really have no moment.", "The fillings of the 5f orbitals in these states weren't compared, so some of the difference between them may not be a coupling of the spins.", "r²SCAN puts the filled 5f levels of americium too high and the empty ones too low, so the real gap may be much wider than r²SCAN's, as it was by 1.5 to 2 eV in our tests of three dioxides."], "caution": "Some of these results are doubtful; see the notes after them.", "structure": {"cell": {"a": 5.433, "b": 7.762, "c": 5.468, "beta": 90.22}, "sites": [["La", "1a", 0.0063, 0, 0.0128], ["Cr", "2c", 0.0106, 0.2515, 0.5459], ["Cr", "2c", 0.5108, 0.2516, 0.0449], ["Am", "1a", 0.5128, 0, 0.5095], ["Am", "1b", 0.0123, 0.5, 0.0813], ["Am", "1b", 0.5085, 0.5, 0.5796], ["O", "1a", 0.081, 0, 0.5566], ["O", "1a", 0.4514, 0, 0.0603], ["O", "1b", 0.5811, 0.5, 0.0274], ["O", "1b", 0.941, 0.5, 0.5306], ["O", "2c", 0.2102, 0.2872, 0.8458], ["O", "2c", 0.3117, 0.2833, 0.3462], ["O", "2c", 0.7081, 0.2166, 0.7427], ["O", "2c", 0.8095, 0.2216, 0.2473]], "relaxed_in": "r²SCAN+U (U = 1 eV on Cr)", "starting_structure": "a guess, made by putting other elements into another crystal's structure, with its cell estimated from like compounds, by learned potentials and a fit to DFT's volumes"}, "values": {"magnetic_order": "ferrimagnetic", "kind_of_order_is_decided_in_this_method": true, "net_moment_μB_per_formula_unit": 18.0, "magnetisation_T": 0.91, "site_moments_μB": {"Cr1": [2.37, -2.37], "Cr2": [2.37, -2.37], "Am1": 5.47, "Am2": 5.46, "Am3": 5.47, "O6": -0.03, "O7": -0.03}, "with_spin_orbit": {"sizes_of_spin_moments_μB": {"Cr": 2.36, "Am": 5.27}, "net_spin_moment_μB_per_formula_unit": 17.49}, "without_it_on_the_same_k_points": {"sizes_of_spin_moments_μB": {"Cr": 2.36, "Am": 5.47}, "net_spin_moment_μB_per_formula_unit": 18.0}, "list_of_orders": [{"order": "the ground state's order (spins opposed in half of the Am2–Cr1 pairs at 3.20 Å, half of the Am3–Cr2 pairs at 3.21 Å, none of the Am2–Am3 pairs at 3.84 Å, all of the Cr1–Cr2 pairs at 3.86 Å, all of the Cr2–Cr2 pairs at 3.86 Å, all of the Cr1–Cr1 pairs at 3.87 Å and none of the Am1–Am3 pairs at 3.91 Å)", "energy_meV_per_magnetic_atom": -41}, {"order": "spins opposed in half of the Am2–Cr1 pairs at 3.20 Å, half of the Am3–Cr2 pairs at 3.21 Å, all of the Am2–Am3 pairs at 3.84 Å, all of the Cr1–Cr2 pairs at 3.86 Å, all of the Cr2–Cr2 pairs at 3.86 Å, all of the Cr1–Cr1 pairs at 3.87 Å and all of the Am1–Am3 pairs at 3.91 Å", "energy_meV_per_magnetic_atom": -40}, {"order": "spins opposed in half of the Am2–Cr1 pairs at 3.20 Å, half of the Am3–Cr2 pairs at 3.21 Å, none of the Am2–Am3 pairs at 3.84 Å, all of the Cr1–Cr2 pairs at 3.86 Å, all of the Cr2–Cr2 pairs at 3.86 Å, all of the Cr1–Cr1 pairs at 3.87 Å and all of the Am1–Am3 pairs at 3.91 Å", "energy_meV_per_magnetic_atom": -38}, {"order": "Am opposed to Cr (spins opposed in all of the Am2–Cr1 pairs at 3.20 Å, all of the Am3–Cr2 pairs at 3.21 Å, none of the Am2–Am3 pairs at 3.84 Å, none of the Cr1–Cr2 pairs at 3.86 Å, none of the Cr2–Cr2 pairs at 3.86 Å, none of the Cr1–Cr1 pairs at 3.87 Å and none of the Am1–Am3 pairs at 3.91 Å)", "energy_meV_per_magnetic_atom": -25}, {"order": "parallel spins", "energy_meV_per_magnetic_atom": 0}]}, "ground_state": {"method": "r²SCAN+U", "program": "dft", "energy_above_hull_meV_per_atom": 3}, "notes_on_the_results": {"notes": ["By their coarse meshes of k-points, the list's energies can be several meV off.", "Spins are opposed in half of the Am2–Cr1 pairs at 3.19 Å and in half of the Am3–Cr2 pairs at 3.19 Å. The pairs that O bridges at over 140° are Cr–O–Cr at 3.85 Å (152 to 157°) and 3.90 Å (158 to 161°), all opposed; and Am–O–Am at 5.28 to 5.47 Å (160 to 169°), all parallel.", "This is the lowest state found from 56 collinear starts. The list's distances and energies, per Cr or Am atom, are from rougher runs with fewer k-points, on the structure relaxed from parallel spins. With the two compared states relaxed and with the full k-points, this state lies 43 meV per Cr or Am atom below parallel spins. The list leaves out further states, from −38 up.", "The electrons with a U may settle in several states, and this is the lowest that a search found in this cell."]}}